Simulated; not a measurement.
{"material": "amorphous SiO₂/largely crystalline HfO₂ with an oxide layer of 75% Gd and 25% V", "family": "dipole layers between amorphous silica and largely crystalline hafnia", "design": {"dopant": "V", "codopant": "Gd", "share": 75}, "added_cations_1e14_per_cm2": {"Gd": 5.44, "V": 1.81}, "method": "Learned potentials made this structure. NEP89 quenched the two films, and PET-MAD relaxed them, and then, with every mass set to 25 u, melted the middle of the stack at 5000 K, held it at 3200 K for 4.5 ps, cooled it to 1400 K in 9 ps and then to 100 K, and relaxed it. r²SCAN in VASP at 420 eV (PAW, Γ point, dipole correction) then relaxed it for up to 12 steps, towards 0.12 eV/Å. Atoms tagged 0 stayed where the potentials put them, and those tagged 2 moved as one body. A threshold shift is the vacuum step of a blank, which is the same stack with a layer of HfO₂, less this stack's. The learned potential is poor for open 4f shells, so it melted Y in place of Gd, and only the DFT relaxation tells the two apart. There Gd is trivalent, with its 4f electrons held in the core, so their levels are left out of the gap. Our DFT code has no PAW file of Eu, Gd or Yb with 4f in the core, so VASP calculated these cells. The undoped ones are our DFT code's.", "check_against_measurements": "This method missed its check: for six elements, differences between mean shifts were 0.32 V off, where 0.25 was allowed and predicting no change gives 0.44. That supports a large change's direction, and not its size. The other quantities are unchecked. Measured with Gd alone, in other stacks: about −0.35 V from a cap of unknown dose, though +0.11 V without the gate's silicon overlayer (Caraveo-Frescas et al., Applied Physics Letters, 2012). No measured shift was compared for V.", "limits": "There is no silicon channel, gate metal or fixed charge, and the layer was put at the interface by hand. The potentials have no explicit long-range electrostatics. PET-MAD's energies favour large dipoles more than r²SCAN's do, so it probably exaggerates differences between layers. The slab's free faces can set its gap. The melt's height is fixed by an assumed volume for each oxide, which the added thickness mostly repeats.", "note": "This is one small glass. Its step scatters from glass to glass by 0.6 to 1.2 V, depending on the layer, so only the mean of many is a prediction. A state's shares are of its weight inside VASP's PAW spheres, and another division would give other shares.", "zero_of_the_shifts": "The blank only adds HfO₂ to HfO₂, which should shift nothing, yet its vacuum step lies 0.26 ± 0.05 V from that of the stack with no layer, for an unknown cause. So the zero of these shifts is unsure by about that much, and those from the blank were mostly more negative than the measured ones.", "threshold_shift_of_all_cells_V": {"mean": -0.349, "standard_error": 0.066, "cells": 128, "mean_from_the_stack_with_no_layer": -0.084}, "r2SCAN": {"vacuum_step_hafnia_less_silica_eV": -2.121, "slab_gap_eV": 2.18, "highest_filled_state_shares": {"O": 0.95, "Si": 0.0, "Hf": 0.0, "Gd": 0.04, "V": 0.0}, "lowest_empty_state_shares": {"O": 0.13, "Si": 0.0, "Hf": 0.04, "Gd": 0.02, "V": 0.82}, "threshold_shift_V": 0.26, "largest_force_left_eV_per_angstrom": 0.114, "dopants": {"Gd": {"effective_coordination_number": 5.19, "oxygen_bond_angstrom": 2.273, "share_of_its_oxygens_on_Si": 0.36, "share_of_its_oxygens_on_Hf": 0.6}, "V": {"effective_coordination_number": 3.91, "oxygen_bond_angstrom": 1.741, "share_of_its_oxygens_on_Si": 0.11, "share_of_its_oxygens_on_Hf": 0.56}}, "Si_O_Si_bridges": 41, "oxygens_on_one_Si": 14, "O_O_bonds": 0}, "structure_from_the_learned_potentials": {"cell_angstrom": [10.5, 10.5, 29.0], "elements": "O O O O Si O Si O O O O O Si O O Si Si Si O Si Si O O O Si O Si O O Si O O O Si O O O O O Si Si O O Si O O O O O Si Si O O O O O O Si Si O Si O O O Si Si O O Si O O Si O Hf Hf O O O O O O O O O O O O Hf O O Hf Hf O O O Hf Hf O O Hf O Hf Hf O Hf Hf Hf Hf O O Hf O Hf O O O O O O O O O O Hf O O O O Hf Hf Hf Hf O O O O Hf O Hf O O Hf O O O O Gd O O O Gd V V O O O Gd O Gd Gd Gd O O O O O", "tags": "0100111100100001010001101111000100100000111011001000101111110001101011012121122222111221122212221112111211211122221211112111212221121222222121111111111111111111111111", "positions_angstrom": [[7.958, 3.794, 7.53], [6.252, 8.45, 9.843], [5.118, 6.359, 5.23], [9.864, 5.05, 5.979], [2.87, 9.785, 9.422], [0.686, 2.807, 9.539], [2.648, 4.892, 10.967], [6.168, 1.103, 11.961], [9.252, 0.925, 7.681], [0.346, 1.408, 5.548], [1.184, 4.67, 11.587], [6.62, 9.999, 7.544], [1.799, 3.466, 8.492], [5.679, 4.941, 7.319], [5.818, 0.955, 5.371], [9.389, 8.781, 17.329], [1.825, 1.175, 6.226], [6.539, 8.427, 13.112], [1.164, 7.209, 6.437], [4.845, 2.131, 5.922], [5.746, 4.946, 5.686], [6.455, 3.324, 9.598], [8.788, 1.285, 12.34], [1.703, 10.051, 6.231], [0.92, 1.376, 10.256], [3.406, 0.894, 12.7], [6.911, 7.149, 10.525], [6.464, 5.715, 9.999], [5.318, 7.782, 7.559], [0.31, 5.913, 7.011], [3.46, 8.271, 5.885], [2.729, 6.466, 10.558], [8.858, 8.914, 8.71], [5.643, 9.071, 8.493], [2.695, 8.981, 10.813], [2.117, 8.838, 8.31], [7.311, 4.863, 5.221], [4.976, 3.59, 5.17], [1.847, 2.175, 7.514], [2.095, 8.552, 6.712], [9.573, 7.58, 9.286], [6.005, 3.964, 17.483], [7.828, 0.367, 10.064], [9.296, 1.217, 6.052], [1.157, 7.604, 12.506], [2.939, 3.983, 9.561], [4.357, 10.012, 8.811], [9.771, 6.56, 8.036], [8.525, 7.153, 10.454], [6.4, 3.652, 8.003], [5.002, 7.804, 5.959], [8.697, 2.614, 5.476], [0.469, 7.737, 10.035], [8.28, 0.032, 5.502], [10.38, 0.212, 9.849], [10.467, 10.436, 13.874], [3.788, 4.585, 12.064], [9.013, 0.008, 9.016], [7.566, 0.446, 11.688], [7.607, 9.448, 12.455], [6.719, 10.214, 5.906], [3.318, 1.574, 5.648], [5.481, 2.404, 7.432], [0.852, 1.522, 11.857], [10.247, 1.311, 13.039], [8.514, 4.124, 6.033], [2.356, 0.783, 9.745], [6.064, 8.851, 5.282], [7.057, 4.351, 10.738], [6.417, 7.126, 12.086], [1.253, 4.799, 7.743], [1.751, 7.668, 11.015], [6.284, 2.513, 22.007], [7.659, 8.732, 20.093], [7.748, 2.51, 23.399], [6.866, 6.499, 17.088], [10.181, 4.307, 20.265], [1.031, 6.013, 22.01], [1.031, 9.518, 22.006], [1.034, 2.516, 22.016], [9.006, 9.526, 21.809], [3.795, 7.767, 23.766], [7.484, 1.893, 19.162], [0.289, 9.512, 17.753], [4.162, 2.278, 17.862], [6.601, 4.259, 23.829], [3.758, 9.527, 21.81], [9.618, 6.012, 19.279], [9.413, 7.162, 17.539], [3.793, 4.265, 23.776], [5.171, 7.761, 22.3], [7.753, 6.01, 23.398], [7.704, 6.844, 19.704], [1.356, 7.766, 23.819], [9.009, 2.514, 21.817], [5.165, 0.763, 22.299], [8.322, 6.763, 15.624], [1.144, 6.115, 18.704], [2.345, 9.357, 14.148], [10.415, 0.766, 22.301], [5.081, 0.628, 20.095], [0.352, 8.421, 14.133], [3.968, 9.372, 19.467], [6.606, 7.761, 23.825], [2.629, 5.703, 19.943], [4.248, 3.748, 16.249], [7.753, 9.515, 23.396], [5.622, 2.445, 19.278], [0.124, 2.626, 18.214], [2.379, 8.224, 19.998], [2.503, 6.013, 23.396], [6.28, 9.512, 22.01], [2.502, 2.514, 23.404], [9.041, 4.265, 23.773], [1.722, 1.507, 16.53], [1.349, 0.763, 23.828], [2.388, 0.329, 19.116], [4.178, 0.265, 15.229], [8.24, 9.386, 18.363], [5.527, 4.234, 20.161], [9.04, 0.763, 23.774], [10.026, 7.964, 20.172], [2.497, 3.805, 19.721], [6.18, 5.756, 18.722], [6.598, 0.763, 23.825], [8.223, 4.543, 18.574], [3.791, 0.766, 23.772], [1.352, 4.267, 23.83], [10.418, 7.766, 22.297], [9.259, 2.576, 19.628], [2.169, 2.319, 18.386], [10.417, 4.263, 22.305], [3.622, 8.738, 17.615], [9.008, 6.016, 21.813], [9.045, 7.767, 23.766], [3.76, 6.011, 21.813], [2.502, 9.518, 23.394], [3.758, 2.518, 21.818], [5.165, 4.26, 22.304], [9.382, 4.926, 16.281], [6.282, 6.009, 22.014], [0.85, 9.561, 19.672], [5.595, 8.181, 20.038], [5.042, 8.999, 13.184], [4.769, 3.321, 14.437], [4.082, 6.036, 18.643], [2.641, 6.582, 16.886], [8.357, 2.591, 16.375], [9.638, 6.658, 14.038], [10.311, 2.748, 13.875], [5.45, 5.443, 13.721], [3.793, 10.153, 13.726], [7.825, 4.111, 16.608], [2.286, 4.061, 16.768], [6.845, 7.57, 14.448], [10.281, 0.752, 20.208], [0.229, 3.041, 16.029], [9.092, 8.777, 15.733], [4.726, 2.57, 12.341], [9.92, 4.764, 12.604], [2.343, 9.97, 16.331], [7.206, 4.84, 15.092], [8.626, 4.377, 11.007], [6.367, 4.131, 12.187], [1.314, 7.879, 15.792], [4.206, 5.663, 15.648]]}, "structure_after_r2SCAN": {"cell_angstrom": [10.5, 10.5, 29.0], "elements": "O O O O Si O Si O O O O O Si O O Si Si Si O Si Si O O O Si O Si O O Si O O O Si O O O O O Si Si O O Si O O O O O Si Si O O O O O O Si Si O Si O O O Si Si O O Si O O Si O Hf Hf O O O O O O O O O O O O Hf O O Hf Hf O O O Hf Hf O O Hf O Hf Hf O Hf Hf Hf Hf O O Hf O Hf O O O O O O O O O O Hf O O O O Hf Hf Hf Hf O O O O Hf O Hf O O Hf O O O O Gd O O O Gd V V O O O Gd O Gd Gd Gd O O O O O", "tags": "0100111100100001010001101111000100100000111011001000101111110001101011012121122222111221122212221112111211211122221211112111212221121222222121111111111111111111111111", "positions_angstrom": [[7.958, 3.794, 7.53], [6.264, 8.446, 9.833], [5.118, 6.359, 5.23], [9.864, 5.05, 5.979], [2.87, 9.791, 9.41], [0.69, 2.818, 9.539], [2.74, 4.942, 10.884], [6.194, 1.052, 11.96], [9.252, 0.925, 7.681], [0.346, 1.408, 5.548], [1.352, 4.625, 11.621], [6.62, 9.999, 7.544], [1.799, 3.466, 8.492], [5.679, 4.941, 7.319], [5.818, 0.955, 5.371], [9.393, 8.826, 17.163], [1.825, 1.175, 6.226], [6.563, 8.428, 13.051], [1.164, 7.209, 6.437], [4.845, 2.131, 5.922], [5.746, 4.946, 5.686], [6.447, 3.305, 9.6], [8.814, 1.263, 12.291], [1.703, 10.051, 6.231], [0.928, 1.374, 10.229], [3.43, 0.962, 12.524], [6.933, 7.139, 10.485], [6.526, 5.698, 9.945], [5.318, 7.782, 7.559], [0.31, 5.913, 7.011], [3.46, 8.271, 5.885], [2.691, 6.485, 10.388], [8.858, 8.914, 8.71], [5.643, 9.071, 8.493], [2.698, 8.997, 10.809], [2.117, 8.838, 8.31], [7.311, 4.863, 5.221], [4.976, 3.59, 5.17], [1.847, 2.175, 7.514], [2.095, 8.552, 6.712], [9.576, 7.585, 9.274], [6.028, 3.934, 17.328], [7.826, 0.37, 10.036], [9.296, 1.217, 6.052], [1.195, 7.522, 12.455], [2.985, 3.955, 9.531], [4.357, 10.012, 8.811], [9.771, 6.56, 8.036], [8.548, 7.152, 10.455], [6.4, 3.652, 8.003], [5.002, 7.804, 5.959], [8.697, 2.614, 5.476], [0.455, 7.793, 10.023], [8.28, 0.032, 5.502], [10.388, 0.209, 9.83], [10.509, 10.455, 13.848], [3.98, 4.77, 11.898], [9.017, 0.008, 9.003], [7.597, 0.418, 11.66], [7.667, 9.419, 12.404], [6.719, 10.214, 5.906], [3.318, 1.574, 5.648], [5.481, 2.404, 7.432], [0.882, 1.501, 11.826], [10.266, 1.312, 12.991], [8.514, 4.124, 6.033], [2.362, 0.792, 9.708], [6.064, 8.851, 5.282], [7.169, 4.34, 10.665], [6.436, 7.117, 12.038], [1.253, 4.799, 7.743], [1.758, 7.674, 10.959], [6.304, 2.507, 21.796], [7.663, 8.729, 19.905], [7.769, 2.504, 23.189], [6.906, 6.432, 16.967], [10.206, 4.316, 20.082], [1.051, 6.007, 21.8], [1.051, 9.511, 21.796], [1.054, 2.51, 21.806], [9.027, 9.52, 21.599], [3.815, 7.761, 23.555], [7.51, 1.868, 18.988], [0.292, 9.541, 17.597], [4.185, 2.259, 17.702], [6.621, 4.252, 23.618], [3.778, 9.521, 21.6], [9.631, 6.01, 19.077], [9.415, 7.21, 17.395], [3.813, 4.259, 23.566], [5.191, 7.755, 22.09], [7.773, 6.004, 23.188], [7.728, 6.854, 19.524], [1.376, 7.76, 23.608], [9.029, 2.508, 21.607], [5.185, 0.757, 22.088], [8.344, 6.773, 15.518], [1.147, 6.11, 18.529], [2.377, 9.387, 13.957], [10.435, 0.76, 22.091], [5.117, 0.617, 19.91], [0.35, 8.42, 14.017], [3.985, 9.369, 19.286], [6.626, 7.755, 23.614], [2.624, 5.723, 19.77], [4.274, 3.683, 16.06], [7.774, 9.508, 23.185], [5.662, 2.427, 19.09], [0.178, 2.618, 18.094], [2.401, 8.22, 19.798], [2.523, 6.007, 23.185], [6.3, 9.506, 21.8], [2.522, 2.508, 23.194], [9.061, 4.259, 23.562], [1.787, 1.558, 16.408], [1.369, 0.757, 23.618], [2.416, 0.319, 18.962], [4.194, 0.338, 15.073], [8.231, 9.408, 18.197], [5.563, 4.211, 19.977], [9.06, 0.756, 23.564], [10.061, 7.954, 19.985], [2.537, 3.828, 19.552], [6.187, 5.744, 18.597], [6.618, 0.757, 23.614], [8.231, 4.514, 18.474], [3.811, 0.76, 23.562], [1.373, 4.261, 23.62], [10.438, 7.76, 22.087], [9.268, 2.596, 19.442], [2.21, 2.31, 18.253], [10.437, 4.256, 22.094], [3.678, 8.754, 17.444], [9.028, 6.01, 21.603], [9.065, 7.761, 23.556], [3.781, 6.005, 21.602], [2.522, 9.512, 23.184], [3.778, 2.512, 21.608], [5.185, 4.253, 22.094], [9.417, 4.971, 16.247], [6.302, 6.003, 21.803], [0.87, 9.558, 19.498], [5.606, 8.164, 19.856], [5.075, 9.019, 13.074], [4.744, 3.301, 14.229], [4.109, 6.057, 18.523], [2.699, 6.558, 16.712], [8.406, 2.601, 16.249], [9.639, 6.667, 13.941], [10.306, 2.771, 13.771], [5.483, 5.455, 13.578], [3.826, 10.21, 13.555], [7.833, 4.126, 16.494], [2.346, 4.086, 16.621], [6.853, 7.589, 14.395], [10.307, 0.742, 20.026], [0.275, 3.1, 15.91], [9.102, 8.792, 15.57], [4.78, 2.61, 12.047], [9.976, 4.781, 12.492], [2.37, 9.996, 16.16], [7.287, 4.846, 14.961], [8.751, 4.36, 10.809], [6.555, 4.098, 12.142], [1.331, 7.894, 15.627], [4.291, 5.601, 15.53]]}, "run_times": ["melt and quench of 2 cells with the learned potential PET-MAD, 64 runs (166 atoms): 2,123 to 7,068 s each on 4 vCPUs (AMD EPYC, Intel Xeon).", "r²SCAN relaxation in VASP, 128 runs (166 atoms): 1,186 to 7,533 s each on 16 vCPUs (AMD EPYC, Intel Xeon).", "HSE06 single point in VASP, 4 runs (166 atoms): 1,596 to 2,105 s each on 16 vCPUs (AMD EPYC)."]}